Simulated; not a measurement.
{"formula": "IrGa", "space_group": "C2/m", "property": "electric field gradients and quadrupole couplings", "method": {"name": "r²SCAN", "program": "dft", "known_error": "These runs use's own PAW data, which differ from the ground state's."}, "notes": ["The gradients are for atoms at rest. Vzz is the tensor's principal value of largest size. A coupling is the size of eQVzz/h, for the isotope's tabulated quadrupole moment Q (Stone, IAEA, INDC(NDS)-0833, 2021).", "Spin–orbit coupling is left out, which can move the gradients at and beside Ir. In our tests it moved some heavy elements' by next to nothing, and Bi's in Bi₂Se₃ by over half."], "caution": "Some of these results are doubtful; see the notes after them.", "structure": {"cell": {"a": 9.315, "b": 2.905, "c": 4.382, "beta": 106.94}, "sites": [["Ir", "4i", 0.1228, 0, 0.2958], ["Ga", "4i", 0.381, 0, 0.1992]], "relaxed_in": "r²SCAN", "starting_structure": "a calculated one from the Alexandria database"}, "values": {"sites": {"Ir": {"Vzz_1e21_V_per_m2": 3.28, "asymmetry": 0.03, "Vzz_axis": "along c", "isotope": "191Ir", "quadrupole_coupling_size_MHz": 64.8, "highest_NQR_line_MHz": 32.4}, "Ga": {"Vzz_1e21_V_per_m2": -5.56, "asymmetry": 0.27, "isotope": "69Ga", "quadrupole_coupling_size_MHz": 23.0, "highest_NQR_line_MHz": 11.6}}}, "ground_state": {"method": "r²SCAN", "program": "dft", "energy_above_hull_meV_per_atom": 66, "magnetic_order": "none"}, "notes_on_the_results": {"notes": ["By Löwdin's projections in the DFT code, Ir's d orbitals hold 8.10 electrons, and dxy + dx²−y² − (dxz + dyz)/2 − dz² is −0.12, with z along the axis of Vzz. These counts move charge from anions to cations, so they compare only between sites with like neighbours, and to about 0.03 electron. A positive imbalance makes Vzz more positive, but uneven p orbitals, which aren't counted, often outweigh it.", "The gradient at Ir is less sure than the known error says.", "At Ga, a coarser mesh of k-points may change the gradient by up to a quarter, or by 0.04 × 10²¹ V/m² where it is small.", "The remaining notes are on the crystal's structure and ground state.", "The crystal lies 66 meV per atom above another structure of this formula, one built by analogy with a form of ZrIr, in space group C2/m too but with its atoms arranged differently.", "Another structure of this formula, a measured one (COD 1523837) in space group Pm-3m, lies 56 meV per atom below the crystal."]}, "run_times": {"this_property": ["r²SCAN single point with electric field gradients (4 atoms, 18,720 k-points): 82 s on 16 vCPUs (Intel Xeon).", "r²SCAN single point with electric field gradients on a coarser k-mesh as a check (4 atoms, 7,695 k-points): 78 s on 4 vCPUs (Intel Xeon).", "r²SCAN single point (4 atoms, 3,920 k-points): 28 s on 16 vCPUs (Intel Xeon).", "Together these used 35 vCPU-minutes."]}}